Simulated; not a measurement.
{"formula": "Rb8Br5Cl3", "space_group": "R-3m", "property": "electric field gradients and quadrupole couplings", "method": {"name": "r²SCAN+rVV10", "program": "dft", "known_error": "In our tests on 74 crystals, 83 quadrupole couplings of various elements lay typically 10% from the measured ones, and within 25% four times in five, though small ones can be far off."}, "notes": ["The gradients are for atoms at rest. Vzz is the tensor's principal value of largest size. A coupling is the size of eQVzz/h, for the isotope's tabulated quadrupole moment Q (Stone, IAEA, INDC(NDS)-0833, 2021). A site's number counts its element's sites in the structure's order.", "The remaining notes are on the crystal's structure and ground state.", "The gap of a halide in r²SCAN+rVV10 is typically 25 to 35% too narrow, by our tests."], "caution": "Some of these results are doubtful; see the notes after them.", "values": {"sites": {"Rb1": {"Vzz_1e21_V_per_m2": 0.08, "asymmetry": 0.0, "isotope": "87Rb", "quadrupole_coupling_size_MHz": 0.26, "highest_NQR_line_MHz": 0.13}, "Rb2": {"Vzz_1e21_V_per_m2": -0.34, "asymmetry": 0.25, "isotope": "87Rb", "quadrupole_coupling_size_MHz": 1.09, "highest_NQR_line_MHz": 0.548}, "Br1": {"Vzz_1e21_V_per_m2": -0.86, "asymmetry": 0.0, "isotope": "79Br", "quadrupole_coupling_size_MHz": 6.41, "highest_NQR_line_MHz": 3.21}, "Br2": {"Vzz_1e21_V_per_m2": 0.9, "asymmetry": 0.0, "isotope": "79Br", "quadrupole_coupling_size_MHz": 6.68, "highest_NQR_line_MHz": 3.34}, "Br3": {"Vzz_1e21_V_per_m2": 0.67, "asymmetry": 0.97, "isotope": "79Br", "quadrupole_coupling_size_MHz": 5.01, "highest_NQR_line_MHz": 2.87}, "Cl": {"Vzz_1e21_V_per_m2": 0.28, "asymmetry": 0.94, "Vzz_axis": "at 43° to its shortest bond (to Rb)", "isotope": "35Cl", "quadrupole_coupling_size_MHz": 0.543, "highest_NQR_line_MHz": 0.309}}}, "structure": {"cell": {"a": 9.524, "c": 23.336}, "sites": [["Rb", "6c", 0, 0, 0.254], ["Rb", "18h", 0.1639, 0.8361, 0.5861], ["Br", "3a", 0, 0, 0], ["Br", "3b", 0, 0, 0.5], ["Br", "9d", 0.5, 0, 0.5], ["Cl", "9e", 0.5, 0, 0]], "relaxed_in": "r²SCAN+rVV10", "starting_structure": "a calculated one from the Alexandria database"}, "ground_state": {"method": "r²SCAN+rVV10", "program": "dft", "energy_above_hull_meV_per_atom": 8, "magnetic_order": "none"}, "notes_on_the_results": {"notes": ["By Löwdin's projections, Cl's p orbital along the axis of Vzz holds 1.94 electrons, and the two across it 1.94 each on average. These counts move charge from anions to cations, so they compare only between sites with like neighbours, and to about 0.03 electron. In our tests an imbalance of under 0.2 electron followed the gradient poorly.", "Where the asymmetry is near 1, Vzz's sign and axis say little."]}, "run_times": {"this_property": ["r²SCAN+rVV10 single point with electric field gradients (16 atoms, 4×4×4 k-mesh): 24 s on 4 vCPUs (Intel Xeon).", "r²SCAN+rVV10 single point (16 atoms, 4×4×4 k-mesh): 28 s on 4 vCPUs (Intel Xeon).", "Together these used 3.5 vCPU-minutes."]}}